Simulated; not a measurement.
{"formula": "Be2PN3", "space_group": "Cmc2_1", "property": "point defect", "of": {"defect": "Ga on Be's site"}, "method": {"name": "r²SCAN supercell at one k-point, searched from several starting structures in PBEsol, corrected for its size, and set against HSE06's band edges", "program": "VASP 6.6.1, with our DFT code for the band edges and the permittivity, and pydefect 0.10.1 for the correction"}, "notes": ["Charges from +1 to −1 were calculated, in a supercell of 96 atoms whose images lie 9.7 Å apart. There, at one mean-value k-point, away from Γ, VASP relaxed nine defect structures with PBEsol, and then, with r²SCAN, the best at each charge that the defect held. A relaxation stops, often at its first step in the second functional, once it is predicted to gain under 4 meV more in the first or 8 meV in the second, and that gain is counted. One that runs out of steps may have up to 50 meV left. The size correction (after Kumagai and Oba) uses a static permittivity of 8.3 to 9.4 by axis.", "The remaining notes are on the crystal's structure and ground state.", "The gap in r²SCAN is typically 20 to 30% too narrow, by our tests."], "caution": "Some of these results are doubtful; see the notes after them.", "structure": {"cell": {"a": 8.428, "b": 4.873, "c": 4.564}, "sites": [["Be", "8b", 0.1714, 0.1613, 0], ["P", "4a", 0, 0.3236, 0.484], ["N", "4a", 0, 0.3509, 0.8554], ["N", "8b", 0.16, 0.1733, 0.3794]], "relaxed_in": "r²SCAN", "starting_structure": "a calculated one, made by putting other elements into a structure from the Materials Project or the Crystallography Open Database and relaxing it with the learned potential PET-OMat"}, "values": {"host_band_gap_eV": 6.33, "stable_charges": null, "transition_levels": [{"charges": "+1/0", "above_valence_band_eV": null, "below_conduction_band_eV": null}], "formation_energy_with_fermi_level_at_valence_band_top_eV": {"+1": -1.62, "0": null}, "formation_energy_with_fermi_level_in_mid_gap_eV": 1.54, "growth_for_these_energies": {"favours_the_defect": "most", "chemical_potentials_from_elements_at_0_K_eV": {"Ga": -0.28, "Be": -1.58}, "in_equilibrium_with": ["N₂ gas at 1000 K and 1 bar", "solid GaN from the Materials Project", "solid GaP from the Materials Project"]}}, "ground_state": {"method": "r²SCAN", "program": "our DFT code", "energy_above_hull_meV_per_atom": 0, "magnetic_order": "none"}, "notes_on_the_results": {"notes": ["Aligned by the mean electrostatic potential, HSE06's valence-band top lies 0.71 eV below r²SCAN's, and its conduction-band bottom 0.08 eV above r²SCAN's, whose gap is 5.53 eV with the supercell's settings. Unless it is said below, a deep level stays put while those edges move, so its depth changes by that edge's shift.", "The level (+1/0) isn't settled: at a charge of 0, the search for a trapped electron found only one that has at most a quarter of its orbital on any one atom, and whose depth this method can't give. Such a carrier can still be a small polaron that one atom shares with its neighbours. By r²SCAN or r²SCAN+rVV10, with the self-interaction taken out, most that we examined had over two thirds of their orbital on seven atoms. Whatever that state's energy, the charges +1 and −1 cross 5.51 eV above the valence-band top and 0.82 eV below the conduction-band bottom, so the donor level is at least that deep.", "At a charge of +1, it has 4 N at 1.86 to 1.93 Å, where Be had 4 N at 1.72 to 1.84 Å. At a charge of −1, it has 4 N at 1.93 to 1.99 Å and 1 P at 2.23 Å, where Be had 4 N at 1.72 to 1.84 Å.", "These further numbers aren't settled. A state at a charge of 0 isn't counted, since a carrier might trap itself more deeply. If it is counted, then by r²SCAN's own states, at +1, 0 and −1, the metastable (+1/0) lies 0.60 eV below the conduction-band bottom. At a charge of 0 the search for a trapped electron found one that is bound by 1.12 eV, but only 20% of it lies on its leading atom. The distortion that traps the electron costs 2.00 eV, so that its light would peak at 3.21 eV.", "Whether a charge more negative than 0 is stable isn't known, since that turns on an energy that this method can't give.", "These numbers aren't settled, and are only for information. The charges that came out stable are +1 and −1. With the Fermi level at the valence-band top, the formation energy came out at 4.61 eV or less at a charge of 0 and 9.40 eV at −1. A bound isn't a run's energy, but that of the next charge with a weakly bound carrier added. Counted from the valence-band top, the runs put the level (+1/−1) at 5.51 eV.", "N₂ is taken as no richer than at 1000 K and 1 bar, and all else is at 0 K. With the Fermi level less than 1.62 eV above the valence-band top its energy is below zero, so it would form until it had pushed the Fermi level back.", "Only the nearest neighbours are listed, so longer bonds may be left out. HSE06 often makes so wide a gap too narrow, by a few tenths of an eV or, in the widest, by over 2 eV, so levels may lie further from one edge or both than is given, and one just inside the true gap may be missed. The edges' error also passes into the formation energies of charged states, and of those with a shallow or localised carrier."], "on_the_method": {"known_error": "Twenty donors' levels were 0.15 eV from measured ones on average, but the seven deeper than 0.1 eV were 0.4 off and the worst 1.4; formation energies were 0.5 eV off for Schottky and Frenkel pairs, nearly all in halides, and a like calculation of neutral oxygen vacancies was 0.8 eV off."}}, "run_times": {"this_property": ["Our DFT code, r²SCAN single point (12 atoms, 90 k-points): 3 s on 4 vCPUs (AMD EPYC 9R45).", "Our DFT code, HSE06 single point with band energies (12 atoms, 64 k-points, bands at 4 k-points): 15 s on 16 vCPUs (AMD EPYC).", "Our DFT code, r²SCAN single point with band energies (12 atoms, 216 k-points, bands at 4 k-points): 4 s on 4 vCPUs (AMD EPYC 9R45).", "Our DFT code, r²SCAN DFPT Γ-point phonons, permittivity and Born charges with their ground state (12 atoms, 90 k-points, further k-points of its own for the field's response): 14 s on 16 vCPUs (AMD EPYC).", "pydefect, finite-size charge corrections, 14 runs: 2 to 3 s each on 4 vCPUs (Intel Xeon), summing to 29 s.", "Its runs, timed or not, include those on the perfect crystal, and any on an element, but not those behind its hull of competing phases."]}}